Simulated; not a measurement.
{"formula": "Ag2ZnSiS4", "space_group": "Pc", "property": "barrier to an ion's migration", "of": {"ion": "Ag", "charge": 1, "mechanism": "vacancy", "path": "the easiest"}, "method": {"name": "HSE06 in a supercell, on paths from nudged elastic bands in the learned potential PET-MAD", "program": "The DFT code, with UPET 0.3.1 and ASE 3.30 for the paths", "known_error": "In our tests on 21 barriers of charged defects in insulators, nearly all of them vacancies, HSE06 missed the measured one by 0.16 eV on average and was too low in 17, where r²SCAN missed by 0.13 eV."}, "notes": ["The barrier is the least energy, above the lowest form of one isolated vacancy, at which the hops that were found join into an endless path. The energy to make the vacancy, its binding to other defects, and zero-point motion are left out.", "The supercell has 64 atoms and repeats every 12.1 Å, with the crystal's lattice held. The vacancy is made by removing Ag⁺, against a uniform background charge, so no polaron goes with it. The lattice is r²SCAN's, and HSE06's own could give another barrier. The potential has no notion of charge, so its own energies may be those of another charge.", "The potential's own values and the size corrections come from structures that the learned potential PET-MAD relaxed and DFT didn't. The potential was trained on r²SCAN, and has no notion of charge.", "Each energy has its own size correction, for the strain between the defect and its periodic copies, which the potential finds in a cell of 256 atoms.", "HSE06 samples the supercell's whole zone with one special k-point.", "An element's sites are numbered in the order in which the structure lists them.", "Fixed settings of the search for hops, unless a run says otherwise: BFGS relaxes the defect's forms to 0.015 eV/Å or for 150 steps, whichever comes first. A band starts with 5 to 9 images between its ends, and has springs of 1 eV/Å² and the improved tangent. FIRE moves it to 0.3 eV/Å or for 25 steps, and then, with its top image climbing and looser limits for the others, to 0.04 eV/Å or for 80 steps. A band that passes a resting place is split there. A top image that hasn't settled is then moved on its own, by BFGS. A hop is given up if its ends relax to other places, if over 0.12 eV/Å is left on its top image, or if an atom jumps over 2.2 Å between images. In a larger cell BFGS relaxes each form and saddle to 0.01 eV/Å or for 110 steps, with a saddle kept from moving along its band. Any band still running 120 minutes into the search is stopped, and so is any relaxation at 180 minutes.", "Fixed settings of DFT's correction of a hop: it takes up to 10 quasi-Newton steps, which start from the potential's force constants and move no atom over 0.2 Å. They end once the next is predicted to change the energy by under 0.02 eV, or 0.06 after the last that is allowed, and that change is added. A saddle whose first forces reach 0.15 eV/Å (rms) is also tested by a step off it, if any step is left. HSE06 takes its own such steps after the semilocal functional's, from that one's geometry and force constants wherever it has settled the cell.", "The remaining notes are on the crystal's structure and ground state.", "r²SCAN puts Cu's and Ag's filled d levels too high, so such a compound's gap is typically 0.6 to 1.1 eV too narrow, and can close."], "caution": "Some of these results are doubtful; see the notes after them.", "structure": {"cell": {"a": 6.427, "b": 6.553, "c": 10.163, "beta": 128.8}, "sites": [["Ag", "2a", 0, 0.1536, 0], ["Ag", "2a", 0.234, 0.3205, 0.7475], ["Zn", "2a", 0.7418, 0.3142, 0.242], ["Si", "2a", 0.4979, 0.184, 0.4951], ["S", "2a", 0.1529, 0.1994, 0.4816], ["S", "2a", 0.4096, 0.3156, 0.2733], ["S", "2a", 0.6124, 0.1265, 0.0075], ["S", "2a", 0.8166, 0.3406, 0.7188]], "relaxed_in": "r²SCAN", "starting_structure": "a calculated one from the Materials Project"}, "values": {"barrier_eV": 0.5, "path_crosses_the_crystal": "along c", "hops_calculated_in_DFT": [{"between": "Ag2 and Ag1", "length_Å": 3.86, "saddle_above_the_lowest_form_eV": 0.5}, {"between": "Ag2 and Ag1", "length_Å": 4.02, "saddle_above_the_lowest_form_eV": 0.51}, {"between": "Ag2 and Ag1", "length_Å": 3.97, "direction": "along ⟨121⟩", "saddle_above_the_lowest_form_eV": 0.51}], "energy_above_the_lowest_form_eV": {"Ag1": 0.0, "Ag2": 0.0}, "neighbours_of_the_moving_ion": {"at_the_limiting_saddle": "2 S at 2.34 to 2.44 Å, 1 more S at 2.76 Å and 1 Si at 3.05 Å", "nearest_other_atom_there": "Zn at 3.40 Å", "nearest_S_there_had_they_not_moved": "2.02 to 2.27 Å", "nearest_S_when_it_is_on_its_lattice_site": "4 at 2.55 to 2.61 Å"}, "size_correction_in_the_barrier_eV": -0.01, "by_the_learned_potential_alone": {"barrier_eV": 0.47, "energies_along_the_limiting_hop_without_size_correction_eV": [0.0, 0.09, 0.23, 0.37, 0.44, 0.47, 0.31, 0.11, 0.02], "limiting_hop_bows_by_Å": 0.4}}, "ground_state": {"method": "r²SCAN", "program": "dft", "energy_above_hull_meV_per_atom": 0, "magnetic_order": "none"}, "notes_on_the_results": {"notes": ["As the potential relaxes it, without DFT, the vacancy is lowest at Ag2. It is 0.02 eV higher at Ag1.", "The path also needs 1 other kind of hop, with a lower saddle, which this calculation left to the potential.", "For comparison, r²SCAN by the DFT code puts the limiting saddle 0.51 eV above the same form of the vacancy, with the same correction for the cell's size, where HSE06 has 0.50. The semilocal functional's forces were already small for the vacancy and the saddle, which it left as the potential had relaxed them.", "On the vacancy as the potential had relaxed it, HSE06 found forces of 0.13 eV/Å (rms), and took 1 step, which moved atoms by up to 0.04 Å. On the saddle as the potential had relaxed it, HSE06 found forces of 0.12 eV/Å (rms), and took 1 step, which moved atoms by up to 0.07 Å.", "HSE06's barrier was sought only for the easiest path. In the semilocal functional, the easiest path takes 0.48 eV, and joining hops into one network in all three directions takes 0.52 eV, by a calculation that rests partly on structures which only the potential relaxed.", "In the supercell the potential has 0.47 eV for the saddle that limits its own easiest path, and on the same structures, with no atom moved, a second potential, PET-OMat, has 0.49 eV.", "The search follows a limited number of forms and hops, and can miss a lower path. Of 8 candidate hops, 5 were followed to a saddle."]}, "run_times": {"this_property": ["HSE06 single point, 11 runs: from 28 s (16 atoms, 3×3×3 k-mesh) to 68 s (63 atoms, 1 k-point, charged cell) on 16 vCPUs (AMD EPYC), summing to 10 min.", "r²SCAN single point, 6 runs: from 8 s (16 atoms, 3×3×3 k-mesh) to 22 s (63 atoms, 1 k-point, charged cell) on 4 vCPUs (AMD EPYC), summing to 1.8 min.", "The learned potential PET-MAD, relaxations and nudged elastic bands for a vacancy's hops (63 atoms, at least 5 paths, minima and saddles relaxed again with 255 atoms): 2.0 min on 16 vCPUs (AMD EPYC).", "The learned potential PET-MAD, finite-difference Hessian to precondition DFT's steps, 5 runs (63 atoms): 43 to 48 s each on 4 vCPUs (AMD EPYC), summing to 3.7 min.", "Together these used 3.6 vCPU-hours."]}}